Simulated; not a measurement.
{"formula": "K4HfTe4", "space_group": "P4_2/nmc", "property": "electric field gradients and quadrupole couplings", "method": {"name": "r²SCAN+rVV10", "program": "dft", "known_error": "In our tests on 74 crystals, 83 quadrupole couplings of various elements lay typically 10% from the measured ones, and within 25% four times in five, though small ones can be far off."}, "notes": ["The gradients are for atoms at rest. Vzz is the tensor's principal value of largest size. A coupling is the size of eQVzz/h, for the isotope's tabulated quadrupole moment Q (Stone, IAEA, INDC(NDS)-0833, 2021).", "Spin–orbit coupling is left out, which can move the gradients at and beside Hf and Te. In our tests it moved some heavy elements' by next to nothing, and Bi's in Bi₂Se₃ by over half.", "The remaining notes are on the crystal's structure and ground state.", "The gap in r²SCAN+rVV10 is typically 20 to 30% too narrow, by our tests."], "caution": "Some of these results are doubtful; see the notes after them.", "structure": {"origin_choice": 2, "cell": {"a": 9.914, "c": 7.523}, "sites": [["K", "8g", 0.25, 0.0252, 0.5834], ["Hf", "2a", 0.75, 0.25, 0.75], ["Te", "8g", 0.25, 0.5244, 0.0464]], "relaxed_in": "r²SCAN+rVV10", "starting_structure": "a calculated one from the Alexandria database"}, "values": {"sites": {"K": {"Vzz_1e21_V_per_m2": 0.63, "asymmetry": 0.93, "Vzz_axis": "towards a neighbouring Te", "isotope": "39K", "quadrupole_coupling_size_MHz": 0.92, "highest_NQR_line_MHz": 0.522}, "Hf": {"Vzz_1e21_V_per_m2": 3.32, "asymmetry": 0.0, "isotope": "177Hf", "quadrupole_coupling_size_MHz": 271, "highest_NQR_line_MHz": 58.1}, "Te": {"Vzz_1e21_V_per_m2": -3.38, "asymmetry": 0.91}}}, "ground_state": {"method": "r²SCAN+rVV10", "program": "dft", "energy_above_hull_meV_per_atom": 0, "magnetic_order": "none"}, "notes_on_the_results": {"notes": ["Where the asymmetry is near 1, Vzz's sign and axis say little."]}, "run_times": {"this_property": ["r²SCAN+rVV10 single point with electric field gradients (18 atoms, 54 k-points): 57 s on 4 vCPUs (Intel Xeon)."]}}